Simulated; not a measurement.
{"formula": "Y6RhSe5", "space_group": "C2/m", "property": "electric field gradients and quadrupole couplings", "method": {"name": "r²SCAN", "program": "dft", "known_error": "In our tests on 74 crystals, none a known magnet or with a U, 83 quadrupole couplings lay typically 10% from the measured ones, but small ones can be far off, and in four salts with nearly degenerate d orbitals Fe's Mössbauer splittings were mostly 1.6 to 3 times too large."}, "notes": ["The gradients are for atoms at rest. Vzz is the tensor's principal value of largest size. A site's number counts its element's sites in the structure's order.", "The gradients are those of the magnetic state, whose order, uneven filling of the orbitals or slight distortion can give a site a gradient or an asymmetry that the structure's symmetry forbids. Where it makes a site's atoms differ, the largest is given."], "caution": "Some of these results are doubtful; see the notes after them.", "structure": {"cell": {"a": 7.119, "b": 12.319, "c": 7.084, "beta": 109.66}, "sites": [["Y", "4i", 0.2343, 0, 0.7595], ["Y", "8j", 0.2341, 0.1569, 0.2348], ["Rh", "2a", 0, 0, 0], ["Se", "2d", 0, 0.5, 0.5], ["Se", "4g", 0, 0.3346, 0], ["Se", "4h", 0, 0.1759, 0.5]], "relaxed_in": "r²SCAN", "starting_structure": "a calculated one from the Alexandria database"}, "values": {"sites": {"Y1": {"Vzz_1e21_V_per_m2": -4.24, "asymmetry": 0.05}, "Y2": {"Vzz_1e21_V_per_m2": -3.94, "asymmetry": 0.03}, "Rh": {"Vzz_1e21_V_per_m2": 3.84, "asymmetry": 0.65, "Vzz_axis": "at 45° to its shortest bond (to Y)"}, "Se1": {"Vzz_1e21_V_per_m2": 4.72, "asymmetry": 0.05}, "Se2": {"Vzz_1e21_V_per_m2": 0.69, "asymmetry": 0.31}, "Se3": {"Vzz_1e21_V_per_m2": -2.64, "asymmetry": 0.0}}}, "ground_state": {"method": "r²SCAN", "program": "dft", "energy_above_hull_meV_per_atom": 0, "magnetic_order": "ferromagnetic", "kind_of_order_is_decided_in_this_method": false}, "notes_on_the_results": {"notes": ["At Rh, a coarser mesh of k-points changes the gradient by 7%.", "By Löwdin's projections, Rh's d orbitals hold 8.38 electrons, and dxy + dx²−y² − (dxz + dyz)/2 − dz² is −0.01, with z along the axis of Vzz. These counts move charge from anions to cations, so they compare only between sites with like neighbours, and to about 0.03 electron. A positive imbalance makes Vzz more positive, but uneven p orbitals, which aren't counted, often outweigh it.", "At Y1, Y2, Se1, Se2 and Se3, a coarser mesh of k-points may change the gradient by up to a quarter, or by 0.04 × 10²¹ V/m² where it is small.", "The remaining notes are on the crystal's structure and ground state.", "The magnetic order is undecided, since a rougher run with opposed spins, which are slight within the atomic spheres, ended near or below parallel spins and wasn't followed up. DFT often gives a metal weak moments that the real one lacks, so this one's may not be real."]}, "run_times": {"this_property": ["r²SCAN single point with electric field gradients, 2 runs (12 atoms, spin-polarised): 62 s (288 k-points) and 2.2 min (9×9×9 k-mesh) on 16 vCPUs (AMD EPYC).", "r²SCAN single point (12 atoms, 288 k-points, spin-polarised): 75 s on 16 vCPUs (AMD EPYC).", "Together these used 72 vCPU-minutes."]}}